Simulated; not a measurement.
{"formula": "Sc6Mg3O", "space_group": "R-3m", "property": "magnetic ground state among collinear orders", "method": {"name": "r²SCAN", "program": "dft", "known_error": "On metals with no moment on V to Ni or in an f shell in our tests, it told rightly whether a magnet has a net moment or is an antiferromagnet in 4 of 7, gave moments to 7 of 18 that have no magnetic order, and made weak magnets' moments several times too large. Its competing phases and elements may have used any of our builds. Put on one zero, their energies agreed within 0.13 meV per atom in nine of ten, but about one magnetic run in fifty ended in another state."}, "notes": ["The moments are spins alone, and a site's is that within a sphere whose radius is about 0.4 of its atom's shortest bond.", "A label such as Sc1 counts that element's sites, in the structure's order."], "caution": "Some of these results are doubtful; see the notes after them.", "values": {"magnetic_order": "ferromagnetic", "kind_of_order_is_decided_in_this_method": false, "net_moment_μB_per_formula_unit": 4.44, "magnetisation_T": 0.24, "site_moments_μB": {"Sc1": 0.3, "Sc2": 0.25}, "spin_polarisation_at_fermi_level_percent": -14, "list_of_orders": [{"order": "parallel spins", "energy_meV_per_magnetic_atom": 0}, {"order": "spins opposed in none of the Sc2–Sc2 pairs at 3.11 Å, all of the Sc1–Sc2 pairs at 3.28 Å, all of the Sc1–Sc1 pairs at 4.45 Å, none of the Sc2–Sc2 pairs at 4.48 Å and all at 4.65 Å (0.2 μB on only 2/3 of the Sc)", "energy_meV_per_magnetic_atom": 7.2}, {"order": "spins opposed in none of the Sc2–Sc2 pairs at 3.11 Å, none at 4.48 Å and all at 4.65 Å (0.2 μB on only half of the Sc)", "energy_meV_per_magnetic_atom": 8.7}]}, "structure": {"cell": {"a": 9.685, "c": 15.794}, "sites": [["Sc", "18h", 0.1084, 0.8916, 0.4186], ["Sc", "18h", 0.1111, 0.8889, 0.0788], ["Mg", "18h", 0.1089, 0.8911, 0.7523], ["O", "3a", 0, 0, 0], ["O", "3b", 0, 0, 0.5]], "relaxed_in": "r²SCAN", "starting_structure": "a calculated one from the Alexandria database"}, "ground_state": {"method": "r²SCAN", "program": "dft", "energy_above_hull_meV_per_atom": 82}, "notes_on_the_results": {"notes": ["By their coarse meshes of k-points, the list's energies can be several meV off.", "The polarisation is averaged over about 0.1 eV, and is negative since it favours the minority spin.", "The magnetic order is undecided, since the lowest states are too close to rank with confidence. One of them has opposed spins and no net moment, and the values are for another. The pairs that O bridges at over 140° are Sc–O–Sc at 4.45 Å (180°) and 4.48 Å (180°). DFT often gives a metal weak moments that the real one lacks, so this one's may not be real.", "This is the lowest state found from 11 collinear starts. The list's distances and energies, per Sc, are from rougher runs with fewer k-points, on the structure relaxed from parallel spins. With the two compared states relaxed and with the full k-points, the best other state lies 3.5 meV per Sc higher. The list leaves out further states, from +12.5 up."]}}